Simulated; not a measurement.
{"formula": "Sr2CuO2Cl2", "space_group": "I4/mmm", "property": "lattice thermal conductivity", "of": {"temperature_K": 300}, "method": {"name": "the phonons' Boltzmann equation with three-phonon, four-phonon and isotope scattering but none by spins, and wave-like tunnelling between branches, on forces from r²SCAN", "program": "The DFT code, phono3py 4.13 and FourPhonon 1.3, with our own scripts for the force constants", "known_error": "In our test of r²SCAN near 300 K on 44 crystals that are bonded in three dimensions, it lay typically 13% above single crystals' measured values and 50% above polycrystals', and one in ten was off by a factor of 2. None of those was a metal or a magnet, or held hydrogen."}, "notes": ["The conductivity is a mean over directions, for the perfect lattice as it is at 0 K, whether or not that survives to this temperature.", "The force constants were fitted to the forces in 50 randomly displaced supercells, with Born charges found by perturbation theory with PBEsol+U, on the crystal as relaxed in that, with a U of 7 eV on Cu.", "The strongest bonds set the cubic forces' share, which says little of a loosely held atom.", "The carriers' medians are weighted by the heat that each mode carries, and that of the free path needn't be the product of the other two. These medians follow whichever modes still carry the heat, so more scattering can raise them.", "The carriers' speed along a direction is only its part that way, and the figures that name no direction are of the mean.", "Branches are counted from the lowest at each wavevector.", "The phonons' mesh has 1,350 wavevectors, and a listed mode's share of the heat is that of all its equivalent wavevectors together. The modes nearest Γ also stand for the longer waves that the mesh misses, so their shares, and those of the lowest frequencies, depend on the mesh.", "Tunnelling between branches is in the conductivity, and is left out of the shares of the heat and of the medians.", "The heat capacity and the diffusivity too are the vibrations' alone.", "Wavevectors q are in the reciprocal axes of the conventional cell.", "The remaining notes are on the crystal's structure and ground state.", "r²SCAN can choose the wrong magnetic order, or give one to a crystal that really has none."], "caution": "The crystal's structure or ground state is in some doubt; see the notes after the results.", "structure": {"cell": {"a": 3.959, "c": 15.792}, "sites": [["Sr", "4e", 0, 0, 0.3933], ["Cu", "2a", 0, 0, 0], ["O", "4c", 0, 0.5, 0], ["Cl", "4e", 0, 0, 0.1822]], "relaxed_in": "r²SCAN", "starting_structure": "a measured one from the Crystallography Open Database"}, "values": {"conductivity_W_per_m_K": 4.1, "conductivity_by_axis_W_per_m_K": {"a": 5.6, "b": 5.6, "c": 1.2}, "isotopically_pure_conductivity_W_per_m_K": 4.2, "conductivity_in_100_nm_grains_W_per_m_K": 3.3, "conductivity_by_axis_within_one_100_nm_grain_W_per_m_K": {"a": 4.5, "b": 4.5, "c": 0.98}, "frequency_below_which_heat_is_carried_in_100_nm_grains_cm-1": {"50%": 94, "90%": 266}, "percent_of_heat_by_the_lowest_three_branches_in_100_nm_grains": 59, "lattice_thermal_diffusivity_mm2_per_s": 1.9, "isochoric_heat_capacity_MJ_per_m3_K": 2.11, "heat_carriers": {"median_free_path_nm": 15, "median_speed_km_per_s": 2.8, "median_lifetime_ps": 5.2, "percent_of_heat_capacity_that_carries_half_the_heat": 2.2}, "heat_carriers_along_the_best_direction": {"median_speed_km_per_s": 2.5, "median_lifetime_ps": 5.2, "percent_of_heat_capacity_that_carries_half_the_heat": 1.4}, "heat_carriers_along_the_worst_direction": {"median_speed_km_per_s": 1.1, "median_lifetime_ps": 5.7, "percent_of_heat_capacity_that_carries_half_the_heat": 0.73}, "frequency_below_which_heat_is_carried_cm-1": {"50%": 81, "90%": 237}, "percent_of_heat_by_frequency_cm-1": {"0 to 50": 27, "50 to 100": 38, "100 to 150": 14, "150 to 200": 9, "200 to 250": 3, "250 to 300": 3, "300 to 350": 2, "over 350": 5}, "percent_of_heat_by_branch": {"1": 14, "2": 25, "3": 27, "4": 4, "5": 6, "6": 1, "7 to 21": 24}, "modes_that_carry_the_most_heat": [{"branch": 3, "at": "q = (1/15, 0, 0)", "equivalent_wavevectors": 4, "frequency_cm-1": 32, "speed_km_per_s": 5.6, "lifetime_ps": 32, "percent_of_heat": 4.2}, {"branch": 3, "at": "q = (1/15, 0, 1/3)", "equivalent_wavevectors": 8, "frequency_cm-1": 41, "speed_km_per_s": 4.9, "lifetime_ps": 12, "percent_of_heat": 2.4}, {"branch": 3, "at": "q = (2/15, 1/15, 1/3)", "equivalent_wavevectors": 16, "frequency_cm-1": 77, "speed_km_per_s": 5.1, "lifetime_ps": 6.9, "percent_of_heat": 2.1}, {"branch": 2, "at": "q = (1/15, 0, 0)", "equivalent_wavevectors": 4, "frequency_cm-1": 22, "speed_km_per_s": 3.8, "lifetime_ps": 32, "percent_of_heat": 1.9}, {"branch": 3, "at": "q = (1/15, 1/15, 0)", "equivalent_wavevectors": 4, "frequency_cm-1": 49, "speed_km_per_s": 5.9, "lifetime_ps": 15, "percent_of_heat": 1.9}, {"branch": 3, "at": "q = (1/15, 1/15, 1/3)", "equivalent_wavevectors": 8, "frequency_cm-1": 54, "speed_km_per_s": 5.4, "lifetime_ps": 7.9, "percent_of_heat": 1.7}, {"branch": 3, "at": "q = (2/15, 1/15, 2/3)", "equivalent_wavevectors": 16, "frequency_cm-1": 81, "speed_km_per_s": 4.2, "lifetime_ps": 7.8, "percent_of_heat": 1.6}, {"branch": 3, "at": "q = (2/15, 1/15, 0)", "equivalent_wavevectors": 8, "frequency_cm-1": 73, "speed_km_per_s": 5.4, "lifetime_ps": 8.5, "percent_of_heat": 1.5}], "heat_capacity_weighted_anharmonic_linewidth_percent_of_frequency": 2.5, "cubic_forces_at_classical_thermal_displacements_percent_of_harmonic": 17, "four_phonon_percent_of_heat_carrying_phonons_scattering": 9, "tunnelling_percent_of_conductivity": 5}, "ground_state": {"method": "r²SCAN", "program": "dft", "energy_above_hull_meV_per_atom": 0, "magnetic_order": "antiferromagnetic"}, "notes_on_the_results": {"notes": ["The forces are those of the antiferromagnetic state that was calculated, at 0 K. Its spins then have less symmetry than the crystal, so the fit averages the force constants over their domains, and misses the harmonic forces by 0.9%. Heat that the spins carry is left out, and so is their scattering of phonons. That scattering would lower the lattice's part, above all where the spins are disordered. In our test at 300 K, MnF₂, MnO and MnTe, and NiO and Fe₂O₃ with a U, came out at 0.7 to 1.4 times their measured conductivities, but Cr₂O₃ at 3.4 times.", "The conductivity would be 11% higher without four-phonon scattering, and unchanged in the relaxation-time approximation.", "Our own correction for the longest sound waves, which phono3py's mesh samples poorly, gives 7% of the conductivity.", "The grains' walls are taken to scatter every phonon. The conductivity in grains includes 0.20 W/(m K) of tunnelling, which was calculated again with the walls' scattering added to the modes' widths. The values by axis within one grain include tunnelling.", "Tunnelling isn't calculated again for the mean values without four-phonon scattering and with one isotope of each element, but is held at 0.20 W/(m K).", "By the fitted force constants, the lowest optical mode at Γ is 96 cm⁻¹, moving the atoms mostly perpendicular to c, with 82% of its kinetic energy on Sr and 18% on Cl; and the lowest mode of the waves that double the cell, at the zone-boundary point q = (0, 0, 1), is 42 cm⁻¹, moving the atoms mostly perpendicular to c, with 56% of its kinetic energy on Sr, 24% on Cu and 11% on O. A mode can be low because its atoms are heavy, so these shares needn't show which atom is held most loosely.", "A separate calculation of its harmonic spectrum, by frozen waves, found no imaginary mode at its own wavevectors.", "The remaining notes are on the crystal's structure and ground state.", "Without a U, the gap in r²SCAN of a compound with moments on an open d shell can be several times too narrow."]}, "run_times": {"this_property": ["Drawing of randomly displaced supercells: 1 s on 4 vCPUs (AMD EPYC).", "r²SCAN single point, 3 runs (2×2×2 k-mesh, spin-polarised): from 17 s (42 atoms) to 35 s (70 atoms) on 16 vCPUs (AMD EPYC), summing to 69 s.", "r²SCAN single point, 51 runs (spin-polarised): from 15 s (56 atoms, 4 k-points) to 53 s (70 atoms, 12 k-points) on 16 vCPUs, summing to 22 min.", "PBEsol+U single point, 6 runs (14 atoms, spin-polarised): from 8 s (24 k-points, light settings) to 37 s (192 k-points) on 4 vCPUs (AMD EPYC), summing to 1.9 min.", "PBEsol+U search for the lowest filling of the orbitals, 2 runs (14 atoms, 15 k-points, spin-polarised, light settings): 6 to 8 s each on 4 vCPUs (AMD EPYC).", "PBEsol+U relaxation (14 atoms, 72 k-points, spin-polarised, 5 steps): 11 s on 16 vCPUs (AMD EPYC).", "PBEsol+U single point with band energies, 3 runs (14 atoms, 200 k-points, spin-polarised): from 13 s (bands at 44 k-points) to 18 s (bands at 106 k-points) on 16 vCPUs (AMD EPYC), summing to 45 s.", "PBEsol+U DFPT permittivity and Born charges with their ground state (14 atoms, 75 k-points, 672-point k-mesh for the field's response in a reduced basis, spin-polarised): 4.1 min on 16 vCPUs (AMD EPYC).", "phono3py and FourPhonon, phonon Boltzmann transport with three-phonon scattering and randomly sampled four-phonon processes, after a fit of force constants to given forces (7 atoms, 1,350 three-phonon q-points): 3.0 min on 16 vCPUs (Intel Xeon).", "Together these used 8.4 vCPU-hours."]}}